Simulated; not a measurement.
{"material": "amorphous Sc₀.₇Al₀.₃O₀.₉₁N₀.₃₉ on GaN", "family": "amorphous insulators on GaN and silicon carbide", "design": {"channel": "GaN", "host": "Sc", "guest": "Al", "share": 0.3, "nitrogen": 0.3}, "what": "one periodic stack of partly crystallised Sc₀.₇Al₀.₃O₀.₉₁N₀.₃₉ and GaN(0001), with two interfaces", "formula": "Al16Ga120Sc37H18N143O54", "method": "Quenched from the melt with the learned potential PET-MAD, and partly relaxed in r²SCAN with the channel's inner planes held. The barriers use this stack's line-up, HSE06 edges for the channel, and dielectric-dependent PBE0 edges for the vibrating glass. The channel is two mirrored halves, whose backs are capped with hydrogen and face each other across a gap.", "check_against_measurements": {"summary": "Barriers for holes were compared with 18 photoemission values from three groups, mostly of simple oxides on GaN. A change of insulator within one group's values was 0.63 eV off, against 1.03 eV for predicting no change, but among the metal oxides alone it was hardly better than predicting no change. Barriers for electrons failed the same check (1.6 eV off, no better than no change), and oxynitrides, the interface's own dipole and the other properties are unchecked.", "properties": {"barrier for holes": {"bar": "missed, with an error in a change of 0.63 eV, where 0.5 was allowed and predicting no change gives 1.03", "least_change_taken_as_resolved": "0.65 eV"}}, "failed": {"barrier for electrons": "an error in a change of 1.63 eV, against a bar of 0.50 and 1.60 for predicting no change"}}, "known_limit": "Against 12 measured cases on GaN and SiC, ten of this method's conduction edges were within about 0.8 eV, as often high as low. MgO's was about 3 eV too low, and that of an oxide of Al and Ti 1.5 eV too high. So a change in the barrier for electrons between insulators was no better than predicting none.", "caveats": ["By our own rule, a cell is partly crystallised if its cations' strongest Bragg peak is over half a perfect crystal's. Glassy ones have 0.15 to 0.4 of it, and some lie between.", "The hybrid's gaps of these glasses can miss those of real films by about 2 eV either way. Silica's is 9.9 eV against a measured 8.9 (Afanas'ev and Stesmans, 2000), and MgO's barriers on GaN are 2.3 eV for holes and 0.1 for electrons, against a measured 1.2 and 2.8 (Supardan and colleagues, 2019)."], "quench_ps": 13.8, "partly_crystallised": true, "strongest_bragg_peak_of_the_cations": 0.783, "barriers_ev": {"electrons": 1.18, "holes": 0.038}, "r2scan_gap_at_one_k_point_ev": 1.805, "largest_force_left_ev_angstrom": 0.075, "structure_from_learned_potential": {"lattice_angstrom": [[9.567, 5.524, 0.0], [-9.567, 5.524, 0.0], [0.0, 0.0, 46.435]], "sites_fractional": [["Ga", 0.9988, 0.4975, 0.6042], ["Ga", 0.1652, 0.8359, 0.6066], ["Ga", 0.9975, 0.9985, 0.6018], ["Ga", 0.1683, 0.3373, 0.6069], ["Ga", 0.3333, 0.6689, 0.6075], ["Ga", 0.3341, 0.168, 0.6026], ["Ga", 0.501, 0.5011, 0.605], ["Ga", 0.6625, 0.8311, 0.6021], ["Ga", 0.4984, 0.0004, 0.6027], ["Ga", 0.6672, 0.3342, 0.6053], ["Ga", 0.8316, 0.6685, 0.6041], ["Ga", 0.8333, 0.1709, 0.6034], ["N", 0.1657, 0.6682, 0.5919], ["N", 0.331, 0.999, 0.59], ["N", 0.1656, 0.1682, 0.5906], ["N", 0.3347, 0.5033, 0.5915], ["N", 0.4974, 0.833, 0.5901], ["N", 0.5005, 0.3347, 0.5903], ["N", 0.6668, 0.6668, 0.5899], ["N", 0.8306, 0.0011, 0.5904], ["N", 0.6656, 0.1672, 0.59], ["N", 0.8338, 0.5029, 0.5908], ["N", 0.9988, 0.8315, 0.5902], ["N", 0.0011, 0.3339, 0.5902], ["Ga", 0.1672, 0.6671, 0.5494], ["Ga", 0.3324, 0.9994, 0.5481], ["Ga", 0.167, 0.1679, 0.5484], ["Ga", 0.3335, 0.5008, 0.5493], ["Ga", 0.4986, 0.8324, 0.5482], ["Ga", 0.5005, 0.334, 0.5484], ["Ga", 0.6665, 0.6659, 0.548], ["Ga", 0.8328, 0.0004, 0.548], ["Ga", 0.6665, 0.167, 0.5481], ["Ga", 0.8335, 0.5003, 0.5486], ["Ga", 0.0004, 0.8324, 0.5482], ["Ga", 0.001, 0.3338, 0.5484], ["N", 0.0, 0.5, 0.5345], ["N", 0.1667, 0.8333, 0.5345], ["N", 0.0, 0.0, 0.5345], ["N", 0.1667, 0.3333, 0.5345], ["N", 0.3333, 0.6667, 0.5345], ["N", 0.3333, 0.1667, 0.5345], ["N", 0.5, 0.5, 0.5345], ["N", 0.6667, 0.8333, 0.5345], ["N", 0.5, 0.0, 0.5345], ["N", 0.6667, 0.3333, 0.5345], ["N", 0.8333, 0.6667, 0.5345], ["N", 0.8333, 0.1667, 0.5345], ["Ga", 0.0, 0.5, 0.4924], ["Ga", 0.1667, 0.8333, 0.4924], ["Ga", 0.0, 0.0, 0.4924], ["Ga", 0.1667, 0.3333, 0.4924], ["Ga", 0.3333, 0.6667, 0.4924], ["Ga", 0.3333, 0.1667, 0.4924], ["Ga", 0.5, 0.5, 0.4924], ["Ga", 0.6667, 0.8333, 0.4924], ["Ga", 0.5, 0.0, 0.4924], ["Ga", 0.6667, 0.3333, 0.4924], ["Ga", 0.8333, 0.6667, 0.4924], ["Ga", 0.8333, 0.1667, 0.4924], ["N", 0.1667, 0.6667, 0.4786], ["N", 0.3333, 1.0, 0.4786], ["N", 0.1667, 0.1667, 0.4786], ["N", 0.3333, 0.5, 0.4786], ["N", 0.5, 0.8333, 0.4786], ["N", 0.5, 0.3333, 0.4786], ["N", 0.6667, 0.6667, 0.4786], ["N", 0.8333, 1.0, 0.4786], ["N", 0.6667, 0.1667, 0.4786], ["N", 0.8333, 0.5, 0.4786], ["N", 0.0, 0.8333, 0.4786], ["N", 1.0, 0.3333, 0.4786], ["Ga", 0.1667, 0.6667, 0.4364], ["Ga", 0.3333, 1.0, 0.4364], ["Ga", 0.1667, 0.1667, 0.4364], ["Ga", 0.3333, 0.5, 0.4364], ["Ga", 0.5, 0.8333, 0.4364], ["Ga", 0.5, 0.3333, 0.4364], ["Ga", 0.6667, 0.6667, 0.4364], ["Ga", 0.8333, 1.0, 0.4364], ["Ga", 0.6667, 0.1667, 0.4364], ["Ga", 0.8333, 0.5, 0.4364], ["Ga", 0.0, 0.8333, 0.4364], ["Ga", 1.0, 0.3333, 0.4364], ["N", 0.0, 0.5, 0.4227], ["N", 0.1667, 0.8333, 0.4227], ["N", 0.0, 0.0, 0.4227], ["N", 0.1667, 0.3333, 0.4227], ["N", 0.3333, 0.6667, 0.4227], ["N", 0.3333, 0.1667, 0.4227], ["N", 0.5, 0.5, 0.4227], ["N", 0.6667, 0.8333, 0.4227], ["N", 0.5, 0.0, 0.4227], ["N", 0.6667, 0.3333, 0.4227], ["N", 0.8333, 0.6667, 0.4227], ["N", 0.8333, 0.1667, 0.4227], ["Ga", 0.0, 0.5, 0.3805], ["Ga", 0.1667, 0.8333, 0.3805], ["Ga", 0.0, 0.0, 0.3805], ["Ga", 0.1667, 0.3333, 0.3805], ["Ga", 0.3333, 0.6667, 0.3805], ["Ga", 0.3333, 0.1667, 0.3805], ["Ga", 0.5, 0.5, 0.3805], ["Ga", 0.6667, 0.8333, 0.3805], ["Ga", 0.5, 0.0, 0.3805], ["Ga", 0.6667, 0.3333, 0.3805], ["Ga", 0.8333, 0.6667, 0.3805], ["Ga", 0.8333, 0.1667, 0.3805], ["N", 0.1667, 0.6667, 0.3667], ["N", 0.3333, 1.0, 0.3667], ["N", 0.1667, 0.1667, 0.3667], ["N", 0.3333, 0.5, 0.3667], ["N", 0.5, 0.8333, 0.3667], ["N", 0.5, 0.3333, 0.3667], ["N", 0.6667, 0.6667, 0.3667], ["N", 0.8333, 1.0, 0.3667], ["N", 0.6667, 0.1667, 0.3667], ["N", 0.8333, 0.5, 0.3667], ["N", 0.0, 0.8333, 0.3667], ["N", 1.0, 0.3333, 0.3667], ["H", 0.3333, 1.0, 0.3448], ["H", 0.1667, 0.1667, 0.3448], ["H", 0.3333, 0.5, 0.3448], ["H", 0.5, 0.8333, 0.3448], ["H", 0.6667, 0.6667, 0.3448], ["H", 0.6667, 0.1667, 0.3448], ["H", 0.8333, 0.5, 0.3448], ["H", 0.0, 0.8333, 0.3448], ["H", 1.0, 0.3333, 0.3448], ["Ga", 0.0019, 0.5038, 0.9997], ["Ga", 0.1641, 0.8312, 0.9996], ["Ga", 0.0007, 0.0044, 0.9996], ["Ga", 0.1674, 0.333, 0.9999], ["Ga", 0.3376, 0.6708, 0.0025], ["Ga", 0.3277, 0.1653, 0.0002], ["Ga", 0.4968, 0.4998, 0.9997], ["Ga", 0.663, 0.835, 0.0018], ["Ga", 0.4979, 0.002, 0.0006], ["Ga", 0.6644, 0.3298, 0.0005], ["Ga", 0.8334, 0.6706, 0.9964], ["Ga", 0.8328, 0.1678, 0.9998], ["N", 0.1672, 0.6675, 0.0139], ["N", 0.3284, 0.9981, 0.0142], ["N", 0.1648, 0.1689, 0.015], ["N", 0.3321, 0.5003, 0.014], ["N", 0.5, 0.8368, 0.0155], ["N", 0.4997, 0.3342, 0.0132], ["N", 0.6654, 0.6666, 0.0127], ["N", 0.8312, 0.0, 0.0143], ["N", 0.6666, 0.1679, 0.0146], ["N", 0.8322, 0.5015, 0.012], ["N", 0.9986, 0.8336, 0.0128], ["N", 0.0015, 0.3366, 0.0131], ["Ga", 0.1665, 0.6671, 0.0561], ["Ga", 0.3325, 0.9996, 0.0559], ["Ga", 0.1663, 0.1668, 0.0563], ["Ga", 0.3331, 0.4994, 0.0561], ["Ga", 0.5005, 0.8344, 0.0569], ["Ga", 0.5, 0.3333, 0.0557], ["Ga", 0.6671, 0.6665, 0.0554], ["Ga", 0.8336, 0.0004, 0.056], ["Ga", 0.667, 0.1668, 0.0562], ["Ga", 0.8332, 0.5006, 0.0551], ["Ga", 0.9997, 0.8333, 0.0552], ["Ga", 0.0003, 0.3337, 0.0556], ["N", 0.0, 0.5, 0.0697], ["N", 0.1667, 0.8333, 0.0697], ["N", 0.0, 0.0, 0.0697], ["N", 0.1667, 0.3333, 0.0697], ["N", 0.3333, 0.6667, 0.0697], ["N", 0.3333, 0.1667, 0.0697], ["N", 0.5, 0.5, 0.0697], ["N", 0.6667, 0.8333, 0.0697], ["N", 0.5, 0.0, 0.0697], ["N", 0.6667, 0.3333, 0.0697], ["N", 0.8333, 0.6667, 0.0697], ["N", 0.8333, 0.1667, 0.0697], ["Ga", 0.0, 0.5, 0.1119], ["Ga", 0.1667, 0.8333, 0.1119], ["Ga", 0.0, 0.0, 0.1119], ["Ga", 0.1667, 0.3333, 0.1119], ["Ga", 0.3333, 0.6667, 0.1119], ["Ga", 0.3333, 0.1667, 0.1119], ["Ga", 0.5, 0.5, 0.1119], ["Ga", 0.6667, 0.8333, 0.1119], ["Ga", 0.5, 0.0, 0.1119], ["Ga", 0.6667, 0.3333, 0.1119], ["Ga", 0.8333, 0.6667, 0.1119], ["Ga", 0.8333, 0.1667, 0.1119], ["N", 0.1667, 0.6667, 0.1256], ["N", 0.3333, 1.0, 0.1256], ["N", 0.1667, 0.1667, 0.1256], ["N", 0.3333, 0.5, 0.1256], ["N", 0.5, 0.8333, 0.1256], ["N", 0.5, 0.3333, 0.1256], ["N", 0.6667, 0.6667, 0.1256], ["N", 0.8333, 1.0, 0.1256], ["N", 0.6667, 0.1667, 0.1256], ["N", 0.8333, 0.5, 0.1256], ["N", 0.0, 0.8333, 0.1256], ["N", 1.0, 0.3333, 0.1256], ["Ga", 0.1667, 0.6667, 0.1678], ["Ga", 0.3333, 1.0, 0.1678], ["Ga", 0.1667, 0.1667, 0.1678], ["Ga", 0.3333, 0.5, 0.1678], ["Ga", 0.5, 0.8333, 0.1678], ["Ga", 0.5, 0.3333, 0.1678], ["Ga", 0.6667, 0.6667, 0.1678], ["Ga", 0.8333, 1.0, 0.1678], ["Ga", 0.6667, 0.1667, 0.1678], ["Ga", 0.8333, 0.5, 0.1678], ["Ga", 0.0, 0.8333, 0.1678], ["Ga", 1.0, 0.3333, 0.1678], ["N", 0.0, 0.5, 0.1816], ["N", 0.1667, 0.8333, 0.1816], ["N", 0.0, 0.0, 0.1816], ["N", 0.1667, 0.3333, 0.1816], ["N", 0.3333, 0.6667, 0.1816], ["N", 0.3333, 0.1667, 0.1816], ["N", 0.5, 0.5, 0.1816], ["N", 0.6667, 0.8333, 0.1816], ["N", 0.5, 0.0, 0.1816], ["N", 0.6667, 0.3333, 0.1816], ["N", 0.8333, 0.6667, 0.1816], ["N", 0.8333, 0.1667, 0.1816], ["Ga", 0.0, 0.5, 0.2237], ["Ga", 0.1667, 0.8333, 0.2237], ["Ga", 0.0, 0.0, 0.2237], ["Ga", 0.1667, 0.3333, 0.2237], ["Ga", 0.3333, 0.6667, 0.2237], ["Ga", 0.3333, 0.1667, 0.2237], ["Ga", 0.5, 0.5, 0.2237], ["Ga", 0.6667, 0.8333, 0.2237], ["Ga", 0.5, 0.0, 0.2237], ["Ga", 0.6667, 0.3333, 0.2237], ["Ga", 0.8333, 0.6667, 0.2237], ["Ga", 0.8333, 0.1667, 0.2237], ["N", 0.1667, 0.6667, 0.2375], ["N", 0.3333, 1.0, 0.2375], ["N", 0.1667, 0.1667, 0.2375], ["N", 0.3333, 0.5, 0.2375], ["N", 0.5, 0.8333, 0.2375], ["N", 0.5, 0.3333, 0.2375], ["N", 0.6667, 0.6667, 0.2375], ["N", 0.8333, 1.0, 0.2375], ["N", 0.6667, 0.1667, 0.2375], ["N", 0.8333, 0.5, 0.2375], ["N", 0.0, 0.8333, 0.2375], ["N", 1.0, 0.3333, 0.2375], ["H", 0.3333, 1.0, 0.2595], ["H", 0.1667, 0.1667, 0.2595], ["H", 0.3333, 0.5, 0.2595], ["H", 0.5, 0.8333, 0.2595], ["H", 0.6667, 0.6667, 0.2595], ["H", 0.6667, 0.1667, 0.2595], ["H", 0.8333, 0.5, 0.2595], ["H", 0.0, 0.8333, 0.2595], ["H", 1.0, 0.3333, 0.2595], ["O", 0.9686, 0.4366, 0.8103], ["O", 0.3672, 0.8864, 0.7469], ["O", 0.3281, 0.1574, 0.6433], ["O", 0.3422, 0.8115, 0.9168], ["Al", 0.5007, 0.8598, 0.9414], ["O", 0.5224, 0.5109, 0.6447], ["O", 0.9874, 0.9856, 0.7967], ["O", 0.6545, 0.677, 0.6893], ["N", 0.1516, 0.1288, 0.6877], ["N", 0.6549, 0.0001, 0.745], ["N", 0.5001, 0.0072, 0.9605], ["Sc", 0.6525, 0.6423, 0.7736], ["Sc", 0.6903, 0.8494, 0.7184], ["O", 0.5319, 0.6804, 0.7421], ["Sc", 0.1699, 0.5405, 0.8209], ["N", 0.8412, 0.973, 0.6885], ["Al", 0.665, 0.1462, 0.943], ["Sc", 0.5082, 0.1793, 0.6679], ["N", 0.4462, 0.8285, 0.8568], ["Al", 0.3326, 0.4813, 0.9356], ["O", 0.5116, 0.158, 0.744], ["Al", 0.1618, 0.0195, 0.6582], ["Sc", 0.331, 0.333, 0.6712], ["O", 0.6451, 0.4961, 0.9133], ["Al", 0.1619, 0.1687, 0.9392], ["N", 0.5168, 0.3539, 0.6909], ["O", 0.8517, 0.363, 0.9131], ["O", 0.9855, 0.4824, 0.6449], ["O", 0.1998, 0.525, 0.9215], ["O", 0.5363, 0.8411, 0.6911], ["O", 0.8243, 0.6792, 0.647], ["O", 0.3934, 0.538, 0.8547], ["O", 0.7964, 0.4795, 0.8524], ["O", 0.0192, 0.1983, 0.91], ["O", 0.4736, 0.6268, 0.9117], ["N", 0.9129, 0.2193, 0.8577], ["O", 0.6555, 0.3189, 0.7994], ["Sc", 0.4899, 0.4736, 0.8835], ["Sc", 0.4985, 0.0025, 0.8828], ["Sc", 0.3427, 0.8791, 0.8231], ["Sc", 0.2972, 0.1485, 0.8823], ["Sc", 0.3356, 0.0492, 0.7688], ["O", 0.6604, 0.8222, 0.6427], ["O", 0.181, 0.8936, 0.8], ["Al", 0.9507, 0.2677, 0.8193], ["N", 0.6642, 0.1551, 0.6943], ["O", 0.9881, 0.9788, 0.6423], ["N", 0.1672, 0.8531, 0.6485], ["N", 0.168, 0.3403, 0.6471], ["Sc", 0.8306, 0.0454, 0.8882], ["Sc", 0.1956, 0.8153, 0.7229], ["O", 0.4796, 0.4965, 0.9593], ["O", 0.6612, 0.3132, 0.9578], ["O", 0.6037, 0.495, 0.7425], ["O", 0.4511, 0.1416, 0.91], ["Sc", 0.3341, 0.659, 0.8839], ["Sc", 0.9936, 0.6474, 0.665], ["Sc", 0.9654, 0.5084, 0.7221], ["Al", 0.5166, 0.5405, 0.7148], ["Al", 0.516, 0.017, 0.7204], ["Al", 0.3317, 0.849, 0.6618], ["Sc", 0.6705, 0.1726, 0.7746], ["N", 0.3133, 0.1632, 0.9603], ["O", 0.1458, 0.3458, 0.8193], ["O", 0.6509, 0.8449, 0.9601], ["Al", 0.8046, 0.8257, 0.6621], ["N", 0.3278, 0.3326, 0.9103], ["N", 0.8192, 0.8797, 0.9136], ["O", 0.3276, 0.0257, 0.8523], ["Al", 0.8224, 0.1855, 0.7213], ["O", 0.9416, 0.1384, 0.7402], ["O", 0.4922, 0.996, 0.6435], ["N", 0.6547, 0.0188, 0.9128], ["O", 0.1535, 0.967, 0.7431], ["N", 0.8295, 0.1667, 0.9591], ["Al", 0.8246, 0.3336, 0.6666], ["Sc", 0.3529, 0.3738, 0.8213], ["Sc", 0.8071, 0.3282, 0.8705], ["O", 0.4505, 0.3226, 0.8538], ["O", 0.3564, 0.6913, 0.9624], ["Sc", 0.0198, 0.0309, 0.7212], ["O", 0.3678, 0.962, 0.6937], ["Sc", 0.9987, 0.3391, 0.9366], ["O", 0.8077, 0.3173, 0.7436], ["Sc", 0.4797, 0.8042, 0.7652], ["N", 0.8309, 0.6739, 0.9553], ["O", 0.3263, 0.1913, 0.801], ["Sc", 0.9815, 0.8681, 0.934], ["O", 0.8205, 0.1502, 0.7967], ["O", 0.1585, 0.1617, 0.8558], ["O", 0.8272, 0.6602, 0.7928], ["O", 0.1504, 0.5262, 0.8634], ["O", 0.8423, 0.8469, 0.7475], ["N", 0.3655, 0.5174, 0.6925], ["Sc", 0.1146, 0.3133, 0.8709], ["Sc", 0.5006, 0.7139, 0.8255], ["Sc", 0.994, 0.8165, 0.772], ["N", 0.3438, 0.6911, 0.6483], ["Sc", 0.1514, 0.0425, 0.821], ["O", 0.1622, 0.0219, 0.9144], ["Al", 0.2021, 0.6686, 0.9435], ["O", 0.8305, 0.1773, 0.6441], ["N", 0.1301, 0.6485, 0.6956], ["Sc", 0.6677, 0.0042, 0.6657], ["Sc", 0.5108, 0.2043, 0.8292], ["O", 0.6205, 0.1707, 0.8591], ["N", 0.6758, 0.339, 0.6453], ["Sc", 0.8289, 0.9962, 0.7755], ["O", 0.1787, 0.3362, 0.9585], ["Al", 0.6633, 0.4865, 0.6653], ["Sc", 0.8207, 0.4948, 0.8116], ["Sc", 0.8061, 0.4923, 0.9365], ["Sc", 0.1916, 0.515, 0.6723], ["N", 0.3425, 0.7089, 0.802], ["Al", 0.8197, 0.9969, 0.9458], ["O", 0.1656, 0.8082, 0.9579], ["O", 0.4795, 0.0415, 0.7994], ["Sc", 0.321, 0.9986, 0.9402], ["O", 0.5047, 0.5397, 0.8039], ["N", 0.9952, 0.0237, 0.9595], ["O", 0.6427, 0.8213, 0.7932], ["O", 0.0277, 0.6787, 0.748], ["N", 0.8207, 0.4921, 0.6921], ["O", 0.0226, 0.5247, 0.9585], ["Al", 0.4918, 0.677, 0.6684], ["Sc", 0.6662, 0.684, 0.9333], ["Sc", 0.4774, 0.3146, 0.9378], ["Sc", 0.6431, 0.355, 0.7231], ["Sc", 0.0029, 0.1713, 0.6668], ["O", 0.9511, 0.3144, 0.6938]]}, "structure_after_r2scan": {"lattice_angstrom": [[9.567, 5.524, 0.0], [-9.567, 5.524, 0.0], [0.0, 0.0, 46.435]], "sites_fractional": [["Ga", 0.9975, 0.4944, 0.6045], ["Ga", 0.1642, 0.8325, 0.6066], ["Ga", 0.999, 0.9985, 0.6006], ["Ga", 0.1669, 0.334, 0.6071], ["Ga", 0.3325, 0.665, 0.6075], ["Ga", 0.3342, 0.166, 0.6028], ["Ga", 0.4995, 0.4997, 0.6053], ["Ga", 0.6633, 0.8298, 0.6014], ["Ga", 0.4975, 0.9973, 0.603], ["Ga", 0.6664, 0.3327, 0.6062], ["Ga", 0.8312, 0.6661, 0.6042], ["Ga", 0.832, 0.1678, 0.6038], ["N", 0.1648, 0.6652, 0.5921], ["N", 0.3306, 0.9969, 0.5902], ["N", 0.167, 0.1672, 0.5903], ["N", 0.3334, 0.5003, 0.5914], ["N", 0.4971, 0.8307, 0.5901], ["N", 0.5002, 0.3337, 0.5908], ["N", 0.6663, 0.6641, 0.5898], ["N", 0.8317, 0.0005, 0.5899], ["N", 0.6646, 0.1655, 0.5904], ["N", 0.8331, 0.5007, 0.5911], ["N", 0.9985, 0.8298, 0.59], ["N", 0.9996, 0.3313, 0.5904], ["Ga", 0.1669, 0.6667, 0.5495], ["Ga", 0.3325, 0.9991, 0.5484], ["Ga", 0.1675, 0.1683, 0.5483], ["Ga", 0.3332, 0.5004, 0.5494], ["Ga", 0.4984, 0.8323, 0.5483], ["Ga", 0.5006, 0.334, 0.5488], ["Ga", 0.6665, 0.6654, 0.548], ["Ga", 0.8329, 0.0007, 0.5478], ["Ga", 0.6664, 0.1669, 0.5485], ["Ga", 0.8334, 0.5, 0.5488], ["Ga", 0.0002, 0.8318, 0.5482], ["Ga", 0.0007, 0.3334, 0.5486], ["N", 0.0, 0.5, 0.5345], ["N", 0.1667, 0.8333, 0.5345], ["N", 0.0, 0.0, 0.5345], ["N", 0.1667, 0.3333, 0.5345], ["N", 0.3333, 0.6667, 0.5345], ["N", 0.3333, 0.1667, 0.5345], ["N", 0.5, 0.5, 0.5345], ["N", 0.6667, 0.8333, 0.5345], ["N", 0.5, 0.0, 0.5345], ["N", 0.6667, 0.3333, 0.5345], ["N", 0.8333, 0.6667, 0.5345], ["N", 0.8333, 0.1667, 0.5345], ["Ga", 0.0, 0.5, 0.4924], ["Ga", 0.1667, 0.8333, 0.4924], ["Ga", 0.0, 0.0, 0.4924], ["Ga", 0.1667, 0.3333, 0.4924], ["Ga", 0.3333, 0.6667, 0.4924], ["Ga", 0.3333, 0.1667, 0.4924], ["Ga", 0.5, 0.5, 0.4924], ["Ga", 0.6667, 0.8333, 0.4924], ["Ga", 0.5, 0.0, 0.4924], ["Ga", 0.6667, 0.3333, 0.4924], ["Ga", 0.8333, 0.6667, 0.4924], ["Ga", 0.8333, 0.1667, 0.4924], ["N", 0.1667, 0.6667, 0.4786], ["N", 0.3333, 1.0, 0.4786], ["N", 0.1667, 0.1667, 0.4786], ["N", 0.3333, 0.5, 0.4786], ["N", 0.5, 0.8333, 0.4786], ["N", 0.5, 0.3333, 0.4786], ["N", 0.6667, 0.6667, 0.4786], ["N", 0.8333, 1.0, 0.4786], ["N", 0.6667, 0.1667, 0.4786], ["N", 0.8333, 0.5, 0.4786], ["N", 0.0, 0.8333, 0.4786], ["N", 1.0, 0.3333, 0.4786], ["Ga", 0.1667, 0.6667, 0.4364], ["Ga", 0.3333, 1.0, 0.4364], ["Ga", 0.1667, 0.1667, 0.4364], ["Ga", 0.3333, 0.5, 0.4364], ["Ga", 0.5, 0.8333, 0.4364], ["Ga", 0.5, 0.3333, 0.4364], ["Ga", 0.6667, 0.6667, 0.4364], ["Ga", 0.8333, 1.0, 0.4364], ["Ga", 0.6667, 0.1667, 0.4364], ["Ga", 0.8333, 0.5, 0.4364], ["Ga", 0.0, 0.8333, 0.4364], ["Ga", 1.0, 0.3333, 0.4364], ["N", 0.0, 0.5, 0.4227], ["N", 0.1667, 0.8333, 0.4227], ["N", 0.0, 0.0, 0.4227], ["N", 0.1667, 0.3333, 0.4227], ["N", 0.3333, 0.6667, 0.4227], ["N", 0.3333, 0.1667, 0.4227], ["N", 0.5, 0.5, 0.4227], ["N", 0.6667, 0.8333, 0.4227], ["N", 0.5, 0.0, 0.4227], ["N", 0.6667, 0.3333, 0.4227], ["N", 0.8333, 0.6667, 0.4227], ["N", 0.8333, 0.1667, 0.4227], ["Ga", 0.0, 0.5, 0.3805], ["Ga", 0.1667, 0.8333, 0.3805], ["Ga", 0.0, 0.0, 0.3805], ["Ga", 0.1667, 0.3333, 0.3805], ["Ga", 0.3333, 0.6667, 0.3805], ["Ga", 0.3333, 0.1667, 0.3805], ["Ga", 0.5, 0.5, 0.3805], ["Ga", 0.6667, 0.8333, 0.3805], ["Ga", 0.5, 0.0, 0.3805], ["Ga", 0.6667, 0.3333, 0.3805], ["Ga", 0.8333, 0.6667, 0.3805], ["Ga", 0.8333, 0.1667, 0.3805], ["N", 0.1667, 0.6667, 0.3667], ["N", 0.3333, 1.0, 0.3667], ["N", 0.1667, 0.1667, 0.3667], ["N", 0.3333, 0.5, 0.3667], ["N", 0.5, 0.8333, 0.3667], ["N", 0.5, 0.3333, 0.3667], ["N", 0.6667, 0.6667, 0.3667], ["N", 0.8333, 1.0, 0.3667], ["N", 0.6667, 0.1667, 0.3667], ["N", 0.8333, 0.5, 0.3667], ["N", 0.0, 0.8333, 0.3667], ["N", 1.0, 0.3333, 0.3667], ["H", 0.3333, 1.0, 0.3448], ["H", 0.1667, 0.1667, 0.3448], ["H", 0.3333, 0.5, 0.3448], ["H", 0.5, 0.8333, 0.3448], ["H", 0.6667, 0.6667, 0.3448], ["H", 0.6667, 0.1667, 0.3448], ["H", 0.8333, 0.5, 0.3448], ["H", 0.0, 0.8333, 0.3448], ["H", 1.0, 0.3333, 0.3448], ["Ga", 0.0033, 0.5035, 0.9993], ["Ga", 0.1662, 0.8306, 0.9994], ["Ga", 0.0032, 0.0046, 0.9995], ["Ga", 0.1694, 0.333, 0.9999], ["Ga", 0.3405, 0.6723, 0.0023], ["Ga", 0.3292, 0.1651, 0.9999], ["Ga", 0.4979, 0.4996, 0.9996], ["Ga", 0.6646, 0.8347, 0.0018], ["Ga", 0.5025, 0.0048, 0.9997], ["Ga", 0.6666, 0.3312, 0.0008], ["Ga", 0.8352, 0.6699, 0.9964], ["Ga", 0.8341, 0.1667, 0.9997], ["N", 0.1687, 0.667, 0.0138], ["N", 0.3312, 0.998, 0.0137], ["N", 0.1668, 0.1694, 0.0149], ["N", 0.3337, 0.5011, 0.0138], ["N", 0.5028, 0.8386, 0.0153], ["N", 0.5009, 0.3343, 0.0133], ["N", 0.6668, 0.6665, 0.0126], ["N", 0.8334, 0.9995, 0.0143], ["N", 0.6694, 0.1694, 0.0147], ["N", 0.835, 0.502, 0.0122], ["N", 0.0012, 0.8336, 0.0127], ["N", 0.0033, 0.3367, 0.0129], ["Ga", 0.1666, 0.6669, 0.056], ["Ga", 0.3329, 0.9995, 0.0556], ["Ga", 0.1665, 0.1668, 0.0562], ["Ga", 0.3332, 0.4995, 0.056], ["Ga", 0.5008, 0.8349, 0.0567], ["Ga", 0.4999, 0.3332, 0.0556], ["Ga", 0.6672, 0.6665, 0.0553], ["Ga", 0.8338, 0.0002, 0.056], ["Ga", 0.667, 0.1668, 0.0561], ["Ga", 0.8337, 0.5008, 0.0551], ["Ga", 0.0001, 0.8334, 0.0551], ["Ga", 0.0006, 0.3338, 0.0554], ["N", 0.0, 0.5, 0.0697], ["N", 0.1667, 0.8333, 0.0697], ["N", 0.0, 0.0, 0.0697], ["N", 0.1667, 0.3333, 0.0697], ["N", 0.3333, 0.6667, 0.0697], ["N", 0.3333, 0.1667, 0.0697], ["N", 0.5, 0.5, 0.0697], ["N", 0.6667, 0.8333, 0.0697], ["N", 0.5, 0.0, 0.0697], ["N", 0.6667, 0.3333, 0.0697], ["N", 0.8333, 0.6667, 0.0697], ["N", 0.8333, 0.1667, 0.0697], ["Ga", 0.0, 0.5, 0.1119], ["Ga", 0.1667, 0.8333, 0.1119], ["Ga", 0.0, 0.0, 0.1119], ["Ga", 0.1667, 0.3333, 0.1119], ["Ga", 0.3333, 0.6667, 0.1119], ["Ga", 0.3333, 0.1667, 0.1119], ["Ga", 0.5, 0.5, 0.1119], ["Ga", 0.6667, 0.8333, 0.1119], ["Ga", 0.5, 0.0, 0.1119], ["Ga", 0.6667, 0.3333, 0.1119], ["Ga", 0.8333, 0.6667, 0.1119], ["Ga", 0.8333, 0.1667, 0.1119], ["N", 0.1667, 0.6667, 0.1256], ["N", 0.3333, 1.0, 0.1256], ["N", 0.1667, 0.1667, 0.1256], ["N", 0.3333, 0.5, 0.1256], ["N", 0.5, 0.8333, 0.1256], ["N", 0.5, 0.3333, 0.1256], ["N", 0.6667, 0.6667, 0.1256], ["N", 0.8333, 1.0, 0.1256], ["N", 0.6667, 0.1667, 0.1256], ["N", 0.8333, 0.5, 0.1256], ["N", 0.0, 0.8333, 0.1256], ["N", 1.0, 0.3333, 0.1256], ["Ga", 0.1667, 0.6667, 0.1678], ["Ga", 0.3333, 1.0, 0.1678], ["Ga", 0.1667, 0.1667, 0.1678], ["Ga", 0.3333, 0.5, 0.1678], ["Ga", 0.5, 0.8333, 0.1678], ["Ga", 0.5, 0.3333, 0.1678], ["Ga", 0.6667, 0.6667, 0.1678], ["Ga", 0.8333, 1.0, 0.1678], ["Ga", 0.6667, 0.1667, 0.1678], ["Ga", 0.8333, 0.5, 0.1678], ["Ga", 0.0, 0.8333, 0.1678], ["Ga", 1.0, 0.3333, 0.1678], ["N", 0.0, 0.5, 0.1816], ["N", 0.1667, 0.8333, 0.1816], ["N", 0.0, 0.0, 0.1816], ["N", 0.1667, 0.3333, 0.1816], ["N", 0.3333, 0.6667, 0.1816], ["N", 0.3333, 0.1667, 0.1816], ["N", 0.5, 0.5, 0.1816], ["N", 0.6667, 0.8333, 0.1816], ["N", 0.5, 0.0, 0.1816], ["N", 0.6667, 0.3333, 0.1816], ["N", 0.8333, 0.6667, 0.1816], ["N", 0.8333, 0.1667, 0.1816], ["Ga", 0.0, 0.5, 0.2237], ["Ga", 0.1667, 0.8333, 0.2237], ["Ga", 0.0, 0.0, 0.2237], ["Ga", 0.1667, 0.3333, 0.2237], ["Ga", 0.3333, 0.6667, 0.2237], ["Ga", 0.3333, 0.1667, 0.2237], ["Ga", 0.5, 0.5, 0.2237], ["Ga", 0.6667, 0.8333, 0.2237], ["Ga", 0.5, 0.0, 0.2237], ["Ga", 0.6667, 0.3333, 0.2237], ["Ga", 0.8333, 0.6667, 0.2237], ["Ga", 0.8333, 0.1667, 0.2237], ["N", 0.1667, 0.6667, 0.2375], ["N", 0.3333, 1.0, 0.2375], ["N", 0.1667, 0.1667, 0.2375], ["N", 0.3333, 0.5, 0.2375], ["N", 0.5, 0.8333, 0.2375], ["N", 0.5, 0.3333, 0.2375], ["N", 0.6667, 0.6667, 0.2375], ["N", 0.8333, 1.0, 0.2375], ["N", 0.6667, 0.1667, 0.2375], ["N", 0.8333, 0.5, 0.2375], ["N", 0.0, 0.8333, 0.2375], ["N", 1.0, 0.3333, 0.2375], ["H", 0.3333, 1.0, 0.2595], ["H", 0.1667, 0.1667, 0.2595], ["H", 0.3333, 0.5, 0.2595], ["H", 0.5, 0.8333, 0.2595], ["H", 0.6667, 0.6667, 0.2595], ["H", 0.6667, 0.1667, 0.2595], ["H", 0.8333, 0.5, 0.2595], ["H", 0.0, 0.8333, 0.2595], ["H", 1.0, 0.3333, 0.2595], ["O", 0.9677, 0.4252, 0.8105], ["O", 0.3649, 0.8755, 0.7478], ["O", 0.3264, 0.1508, 0.6435], ["O", 0.3462, 0.8109, 0.9165], ["Al", 0.5076, 0.8639, 0.9413], ["O", 0.5165, 0.5128, 0.6453], ["O", 0.9861, 0.9732, 0.7968], ["O", 0.6405, 0.6418, 0.6907], ["N", 0.1476, 0.1164, 0.6879], ["N", 0.6539, 0.9889, 0.7444], ["N", 0.5101, 0.0148, 0.9596], ["Sc", 0.6479, 0.6271, 0.7744], ["Sc", 0.6877, 0.825, 0.7171], ["O", 0.5266, 0.6657, 0.7427], ["Sc", 0.1695, 0.5275, 0.821], ["N", 0.8419, 0.9588, 0.6885], ["Al", 0.6786, 0.154, 0.9405], ["Sc", 0.5068, 0.1732, 0.6681], ["N", 0.447, 0.8175, 0.8568], ["Al", 0.3335, 0.4745, 0.9352], ["O", 0.5089, 0.1465, 0.7449], ["Al", 0.1611, 0.0115, 0.6581], ["Sc", 0.3211, 0.3166, 0.6726], ["O", 0.6461, 0.4907, 0.9134], ["Al", 0.1632, 0.1656, 0.9383], ["N", 0.5093, 0.3408, 0.6919], ["O", 0.8248, 0.3267, 0.9159], ["O", 0.9801, 0.4737, 0.6451], ["O", 0.2032, 0.5229, 0.9218], ["O", 0.5386, 0.8188, 0.6898], ["O", 0.8282, 0.6816, 0.6469], ["O", 0.3907, 0.5256, 0.8549], ["O", 0.8065, 0.4725, 0.8548], ["O", 0.0214, 0.1924, 0.9107], ["O", 0.4742, 0.6183, 0.9113], ["N", 0.912, 0.2086, 0.8581], ["O", 0.6582, 0.3076, 0.8011], ["Sc", 0.49, 0.4647, 0.8837], ["Sc", 0.4942, 0.9892, 0.8828], ["Sc", 0.34, 0.8662, 0.8232], ["Sc", 0.3, 0.1405, 0.8824], ["Sc", 0.332, 0.0366, 0.7694], ["O", 0.6731, 0.8255, 0.6414], ["O", 0.1775, 0.8793, 0.8008], ["Al", 0.9494, 0.2567, 0.8195], ["N", 0.6599, 0.1438, 0.6945], ["O", 0.9922, 0.9788, 0.641], ["N", 0.1658, 0.8456, 0.6487], ["N", 0.1627, 0.329, 0.6473], ["Sc", 0.8284, 0.0354, 0.8885], ["Sc", 0.1941, 0.8041, 0.7235], ["O", 0.4797, 0.4938, 0.9592], ["O", 0.6633, 0.3193, 0.9589], ["O", 0.5929, 0.4758, 0.744], ["O", 0.4554, 0.1409, 0.9103], ["Sc", 0.3344, 0.6484, 0.8838], ["Sc", 0.9867, 0.6362, 0.6656], ["Sc", 0.9608, 0.4968, 0.7228], ["Al", 0.5034, 0.519, 0.7165], ["Al", 0.5133, 0.0086, 0.7216], ["Al", 0.3281, 0.8368, 0.6622], ["Sc", 0.6703, 0.1624, 0.7757], ["N", 0.313, 0.1592, 0.96], ["O", 0.1441, 0.3335, 0.8192], ["O", 0.6534, 0.8422, 0.9601], ["Al", 0.8258, 0.8408, 0.6581], ["N", 0.3251, 0.3248, 0.9104], ["N", 0.8217, 0.873, 0.914], ["O", 0.3282, 0.0129, 0.8532], ["Al", 0.8153, 0.1708, 0.7223], ["O", 0.9392, 0.127, 0.7399], ["O", 0.4884, 0.9857, 0.6437], ["N", 0.6554, 0.0102, 0.9126], ["O", 0.1509, 0.9539, 0.7435], ["N", 0.8335, 0.162, 0.9593], ["Al", 0.8186, 0.3241, 0.6676], ["Sc", 0.3494, 0.3592, 0.822], ["Sc", 0.8003, 0.3106, 0.8716], ["O", 0.453, 0.3132, 0.8545], ["O", 0.3616, 0.6968, 0.9625], ["Sc", 0.0162, 0.0178, 0.7217], ["O", 0.3673, 0.9456, 0.6946], ["Sc", 0.0001, 0.3325, 0.9372], ["O", 0.8036, 0.305, 0.7441], ["Sc", 0.4811, 0.7955, 0.7656], ["N", 0.8318, 0.6694, 0.9553], ["O", 0.3249, 0.1767, 0.8017], ["Sc", 0.9845, 0.8632, 0.9343], ["O", 0.8207, 0.1386, 0.7968], ["O", 0.1638, 0.1555, 0.8554], ["O", 0.8238, 0.6455, 0.7932], ["O", 0.1505, 0.5141, 0.8636], ["O", 0.8414, 0.8339, 0.7475], ["N", 0.354, 0.4989, 0.6937], ["Sc", 0.1156, 0.3025, 0.8711], ["Sc", 0.4994, 0.7012, 0.8256], ["Sc", 0.9909, 0.8026, 0.7725], ["N", 0.3427, 0.6799, 0.6484], ["Sc", 0.1481, 0.0279, 0.8214], ["O", 0.1642, 0.0152, 0.9144], ["Al", 0.2074, 0.6681, 0.9433], ["O", 0.8249, 0.167, 0.6445], ["N", 0.1253, 0.6372, 0.6956], ["Sc", 0.6598, 0.9887, 0.666], ["Sc", 0.507, 0.1901, 0.8293], ["O", 0.6175, 0.1571, 0.859], ["N", 0.6724, 0.3374, 0.6463], ["Sc", 0.8271, 0.9836, 0.7752], ["O", 0.1796, 0.3333, 0.9586], ["Al", 0.6583, 0.4879, 0.6686], ["Sc", 0.8216, 0.4847, 0.8134], ["Sc", 0.8055, 0.4883, 0.9363], ["Sc", 0.1888, 0.5056, 0.6728], ["N", 0.3421, 0.6972, 0.8021], ["Al", 0.8228, 0.9929, 0.9462], ["O", 0.1675, 0.8057, 0.9577], ["O", 0.4776, 0.0284, 0.7996], ["Sc", 0.3252, 0.9965, 0.9403], ["O", 0.5004, 0.5254, 0.8044], ["N", 0.9981, 0.0202, 0.9594], ["O", 0.642, 0.8091, 0.7934], ["O", 0.0267, 0.6665, 0.7485], ["N", 0.8164, 0.484, 0.693], ["O", 0.0236, 0.5209, 0.9578], ["Al", 0.4873, 0.6516, 0.6684], ["Sc", 0.666, 0.6796, 0.9334], ["Sc", 0.4798, 0.3099, 0.9382], ["Sc", 0.6381, 0.3419, 0.724], ["Sc", 0.9976, 0.1665, 0.6681], ["O", 0.9442, 0.302, 0.6941]]}, "definitions": "The barrier for holes is the channel's valence edge less the insulator's, and that for electrons is the insulator's conduction edge less the channel's. By our own rule, the glass's valence edge passes over one filled level for every 20 anions, which in oxides usually puts it 0.2 to 0.7 eV under the highest, and with nitrogen can put it further. Its conduction edge passes over up to as many empty levels that are spread over fewer than ten atoms.", "run_times": ["r²SCAN and HSE06 on the channel's crystal (4 atoms): 11 s on 16 vCPUs (Intel Xeon).", "melt, quench and vibrations of the glass with PET-MAD, 6 runs (115 atoms): 3,488 to 3,741 s each on 4 vCPUs (AMD EPYC).", "r²SCAN relaxation of the glass in the DFT code, 6 runs (115 atoms): 104 to 946 s each on 16 vCPUs (AMD EPYC, Intel Xeon).", "levels of the glass in the DFT code, once with HSE06 and twice with dielectric-dependent PBE0, 6 runs (115 atoms): 232 to 732 s each on 16 vCPUs (AMD EPYC, Intel Xeon).", "melt and quench of the insulator on the channel with PET-MAD, 10 runs (298 atoms): 1,463 to 2,697 s each on 16 vCPUs (AMD EPYC).", "r²SCAN relaxation of the stack in the DFT code, 10 runs (388 atoms): 318 to 894 s each on 16 vCPUs (AMD EPYC, Intel Xeon)."]}